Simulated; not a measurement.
{"formula": "SiC", "crystal": "4H-SiC", "space_group": "P6_3mc", "property": "how much a point defect lowers the lattice thermal conductivity", "of": {"defect": "Er on C's site", "site": "2a (0, 0, 0.1874)", "charge": 3, "unpaired_electrons": 0, "guest's_distance_from_that_site_in_r²SCAN_Å": 1.03, "masses_amu": {"Er": 167.3, "C": 12.0}, "1e20_per_cm3_as_percent_of_the_atoms": 0.1}, "series": ["Defects on C's site in 4H-SiC, at a charge of +3, as scatterers of heat", "Er on C's site in 4H-SiC, at each charge, as a scatterer of heat", "Er on C's site in different crystals, at a charge of +3, as a scatterer of heat"], "method": {"programs": "VASP 6.6.1 for the forces, phono3py 4.13 for three-phonon scattering and the Boltzmann equation, FourPhonon 1.3 for four-phonon scattering, and our own scripts for the sum over the three lowest branches, isotope scattering (by Tamura's formula), relaxations, force constants and T-matrix", "steps": ["The defect's spin and starting structure were taken from a separate search of ours in VASP, among several structures. By that search's energies in r²SCAN, set against HSE06's band edges, this is its stable charge for Fermi levels from 0.64 to 1.26 eV above the valence-band top, in a gap of 3.14 eV.", "It was relaxed in r²SCAN in supercells of 72 and 256 sites, and from r²SCAN's structure in HSE06 and in PBEsol in 72, each at that method's own lattice constants, in a uniform background charge. Since one k-point can distort a defect in the small supercell, r²SCAN relaxed it there with 3 symmetric ones, and the force that one alone then leaves was taken out of the other two methods' relaxations. Its distances and stretching constants are given for the large supercell in r²SCAN, and for the small one in the other two.", "In each of those, force constants were calculated for the guest and its first neighbours, and for any far-moved or spin-bearing atoms and their neighbours, by moves of ±0.02 Å, with symmetry used for equivalent atoms. In r²SCAN's small supercell that was done for the nearest 21 atoms, out to about the second neighbours, and every method takes the outer ones' part from there. HSE06 and PBEsol take the change from the small supercell to the large one from r²SCAN. Further out, to about 8 Å, the change in the force constants comes from the defect's strain and the pure crystal's third-order constants.", "Each phonon's rate of scattering is the T-matrix's, which holds to all orders for one defect in an endless crystal (after Mingo and others, 2010). It's averaged over the defect's orientations, multiplied by the concentration, and added to the phonon's other rates. A rate that is given for a frequency is a weighted mean over the phonons within about 12% of it, each scaled to it as the fourth power (or within about 20% and as the square, for the pure crystal's). So near a sharp resonance it can be far from the rate at that very frequency. Mass and bonds interfere, so their separate parts don't add up to the whole. A resonance here is a frequency at which one scattering channel's phase shift rises through an odd multiple of π/2, where that channel scatters as strongly as it can. It may be sharp or very broad, and is counted only if the shift goes on by at least 0.1π before it falls back. The shifts are found with the crystal's spectrum smoothed over about 0.2% of its highest frequency, so a resonance that needs a sharper feature of that spectrum, such as a flat band's edge, isn't counted. In 200 tests on coarser grids of frequencies and wavevectors, 96% gave the same result within 3%. In the others the lowest resonance moved by up to 60%, or was found on only one grid.", "The pure crystal was relaxed in each method, at 0 K and with no thermal expansion. HSE06's was relaxed in r²SCAN with the hybrid's change in the forces and stress added, as found in a supercell of 72 atoms.", "Its harmonic force constants come from moving each atom by ±0.02 Å, in r²SCAN in a supercell of 256 atoms. HSE06's and PBEsol's are those, plus the method's own difference from r²SCAN in 72 atoms. Each supercell has one k-point, away from Γ, and a cutoff of 420 eV. The dipoles' long-range part has VASP's Born charges in PBEsol, and the electronic permittivity in r²SCAN from our DFT code. It's multiplied by 1.02 in HSE06 and 0.92 in PBEsol, as fitted to their distant force constants.", "Its third- and fourth-order constants were fitted to the forces in small, randomly shaken supercells, in r²SCAN and in PBEsol. HSE06 has no fit of its own. It takes r²SCAN's, with the third order multiplied by 1.03, the ratio of the two methods' cubic forces in one shaken supercell.", "The conductivity is the lattice's alone, with three-phonon, four-phonon and natural isotope scattering, and is a mean over directions unless one is named. Relaxation times were summed over a mesh of 3,703 wavevectors, except in the three lowest branches, which our own script summed over 6,000 distinct ones that crowd towards Γ. There the three- and four-phonon rates are interpolated, with the three-phonon ones near Γ calculated on meshes two and four times as fine. For longer waves than were calculated, both are taken to fall as the square of the frequency. What the full solution of the Boltzmann equation adds to the relaxation times' result was taken from a mesh of 1,125 wavevectors, and the tunnelling between branches was added."], "known_error": "This method missed our pass mark against measurements at 300 K. For 11 impurities that give few free carriers, r²SCAN's added thermal resistivity is typically off by a factor of 1.6, either way, where the mark was 1.5. The worst three are off by 2.5 to 3, and the conductivity itself typically by 22%. Of 21 pairs of their samples that differ clearly, 15 are in the right order. A twelfth impurity gave no result. It's much worse for dopants that give free carriers. For five in Si, 3C-SiC and GaN, the measured added resistivity is typically four times r²SCAN's, and can be far more, probably because the carriers' own scattering is left out. So these values aren't those of a crystal with that many free carriers. The change in the force constants is cut off beyond the nearest atoms, in every method alike. Against r²SCAN's own forces for a frozen sound wave, on ten dopants, that put the bonds' part of the scattering off by about 10% in the middle of the acoustic band, and by a typical factor of 1.5 (2.7 at worst) at the lowest frequencies tested, either way. Against published calculations of 12 defects, r²SCAN's added resistivity is within 40% for nine. For three shallow dopants it's about two to four times smaller than theirs, which we haven't explained."}, "results": {"r²SCAN": {"mean_conductivity_at_300_K_without_free_carriers_W_per_m_K": {"pure": 412, "1e17 per cm³": 406, "1e18 per cm³": 366, "1e19 per cm³": 237, "1e20 per cm³": 85.4, "1e21 per cm³": 23.7}, "defects_per_cm3_that_lower_it_by": {"a tenth": 8.7e+17, "half": 1.5e+19}, "with_1e20_defects_per_cm3": {"fall_at_300_K_percent": 79, "added_thermal_resistivity_at_300_K_m_K_per_kW": 9.3, "conductivity_at_300_K_with_part_of_the_scattering_W_per_m_K": {"the change of mass alone": 127, "the change of the bonds alone": 164}, "other_conductivities_W_per_m_K": {"across c, at 300 K": {"pure": 438, "with_defects": 85.6}, "along c, at 300 K": {"pure": 360, "with_defects": 85.0}, "at 200 K": {"pure": 898, "with_defects": 121}, "at 400 K": {"pure": 260, "with_defects": 70.6}, "at 600 K": {"pure": 150, "with_defects": 55.1}, "with boundaries that limit free paths to 20 nm, at 300 K": {"pure": 32.1, "with_defects": 19.4}, "with boundaries that limit free paths to 100 nm, at 300 K": {"pure": 93.8, "with_defects": 33.1}, "with boundaries that limit free paths to 1000 nm, at 300 K": {"pure": 233, "with_defects": 45.9}}, "below_which_half_of_the_heat_is_carried_by_relaxation_times_at_300_K": {"frequency_THz": {"pure": 5.1}, "free_path_nm": {"pure": 700}}, "mean_scattering_rates_of_phonons_at_300_K_per_ns": {"2 THz": {"by_the_defects": 6.9, "by_their_mass_alone": 3.3, "by_their_bonds_alone": 0.52, "in_the_pure_crystal": 1.9}, "3 THz": {"by_the_defects": 460, "by_their_mass_alone": 36, "by_their_bonds_alone": 2.9, "in_the_pure_crystal": 6.6}, "4 THz": {"by_the_defects": 280, "by_their_mass_alone": 480, "by_their_bonds_alone": 12, "in_the_pure_crystal": 6.6}, "6 THz": {"by_the_defects": 130, "by_their_mass_alone": 170, "by_their_bonds_alone": 190, "in_the_pure_crystal": 22}, "8 THz": {"by_the_defects": 250, "by_their_mass_alone": 66, "by_their_bonds_alone": 250, "in_the_pure_crystal": 30}, "12 THz": {"by_the_defects": 250, "by_their_mass_alone": 79, "by_their_bonds_alone": 250, "in_the_pure_crystal": 100}}}, "lowest_resonance": {"frequency_THz": 2.8}, "the_guest's_neighbours": [{"to": "1 Si", "distance_Å": 2.35, "stretching_constant_eV_per_Å2": 15.6}, {"to": "1 Si", "distance_Å": 2.37, "stretching_constant_eV_per_Å2": 17.7}, {"to": "2 C", "distance_Å": 2.42, "stretching_constant_eV_per_Å2": 5.6}, {"to": "2 Si", "distance_Å": 2.74, "stretching_constant_eV_per_Å2": 6.2}], "C's_neighbours_in_the_pure_crystal": [{"to": "4 Si", "distance_Å": 1.89, "stretching_constant_eV_per_Å2": 10.1}], "principal_stiffnesses_against_moving_that_atom_alone_eV_per_Å2": {"Er": [10.8, 17.3, 39.2], "C in the pure crystal": [25.3, 25.3, 25.5]}}, "HSE06": {"mean_conductivity_at_300_K_without_free_carriers_W_per_m_K": {"pure": 454, "1e17 per cm³": 446, "1e18 per cm³": 399, "1e19 per cm³": 252, "1e20 per cm³": 89.5, "1e21 per cm³": 24.9}, "defects_per_cm3_that_lower_it_by": {"a tenth": 7.8e+17, "half": 1.4e+19}, "with_1e20_defects_per_cm3": {"fall_at_300_K_percent": 80, "added_thermal_resistivity_at_300_K_m_K_per_kW": 9.0, "conductivity_at_300_K_with_part_of_the_scattering_W_per_m_K": {"the change of mass alone": 132, "the change of the bonds alone": 178}, "other_conductivities_W_per_m_K": {"across c, at 300 K": {"pure": 482, "with_defects": 89.8}, "along c, at 300 K": {"pure": 396, "with_defects": 89.0}, "at 200 K": {"pure": 973, "with_defects": 126}, "at 400 K": {"pure": 287, "with_defects": 74.3}, "at 600 K": {"pure": 165, "with_defects": 58.3}, "with boundaries that limit free paths to 20 nm, at 300 K": {"pure": 33.0, "with_defects": 19.9}, "with boundaries that limit free paths to 100 nm, at 300 K": {"pure": 98.2, "with_defects": 34.2}, "with boundaries that limit free paths to 1000 nm, at 300 K": {"pure": 251, "with_defects": 47.5}}, "below_which_half_of_the_heat_is_carried_by_relaxation_times_at_300_K": {"frequency_THz": {"pure": 5.1}, "free_path_nm": {"pure": 820}}, "mean_scattering_rates_of_phonons_at_300_K_per_ns": {"2 THz": {"by_the_defects": 6.6, "by_their_mass_alone": 3.3, "by_their_bonds_alone": 0.45, "in_the_pure_crystal": 1.8}, "3 THz": {"by_the_defects": 450, "by_their_mass_alone": 36, "by_their_bonds_alone": 2.6, "in_the_pure_crystal": 6.0}, "4 THz": {"by_the_defects": 280, "by_their_mass_alone": 470, "by_their_bonds_alone": 9.9, "in_the_pure_crystal": 5.9}, "6 THz": {"by_the_defects": 130, "by_their_mass_alone": 170, "by_their_bonds_alone": 160, "in_the_pure_crystal": 20}, "8 THz": {"by_the_defects": 240, "by_their_mass_alone": 67, "by_their_bonds_alone": 250, "in_the_pure_crystal": 30}, "12 THz": {"by_the_defects": 250, "by_their_mass_alone": 79, "by_their_bonds_alone": 250, "in_the_pure_crystal": 91}}}, "lowest_resonance": {"frequency_THz": 2.9}, "the_guest's_neighbours": [{"to": "1 Si", "distance_Å": 2.33, "stretching_constant_eV_per_Å2": 16.1}, {"to": "1 Si", "distance_Å": 2.36, "stretching_constant_eV_per_Å2": 18.8}, {"to": "2 C", "distance_Å": 2.4, "stretching_constant_eV_per_Å2": 6.0}, {"to": "2 Si", "distance_Å": 2.73, "stretching_constant_eV_per_Å2": 6.0}], "C's_neighbours_in_the_pure_crystal": [{"to": "4 Si", "distance_Å": 1.88, "stretching_constant_eV_per_Å2": 10.6}], "principal_stiffnesses_against_moving_that_atom_alone_eV_per_Å2": {"Er": [10.9, 17.7, 40.4], "C in the pure crystal": [26.1, 26.1, 26.2]}}, "PBEsol": {"mean_conductivity_at_300_K_without_free_carriers_W_per_m_K": {"pure": 415, "1e17 per cm³": 408, "1e18 per cm³": 367, "1e19 per cm³": 232, "1e20 per cm³": 80.6, "1e21 per cm³": 22.3}, "defects_per_cm3_that_lower_it_by": {"a tenth": 8.4e+17, "half": 1.4e+19}, "with_1e20_defects_per_cm3": {"fall_at_300_K_percent": 81, "added_thermal_resistivity_at_300_K_m_K_per_kW": 10, "conductivity_at_300_K_with_part_of_the_scattering_W_per_m_K": {"the change of mass alone": 123, "the change of the bonds alone": 138}, "other_conductivities_W_per_m_K": {"across c, at 300 K": {"pure": 440, "with_defects": 81.1}, "along c, at 300 K": {"pure": 363, "with_defects": 79.6}, "at 200 K": {"pure": 888, "with_defects": 111}, "at 400 K": {"pure": 262, "with_defects": 67.3}, "at 600 K": {"pure": 151, "with_defects": 53.1}, "with boundaries that limit free paths to 20 nm, at 300 K": {"pure": 31.6, "with_defects": 19.2}, "with boundaries that limit free paths to 100 nm, at 300 K": {"pure": 92.0, "with_defects": 32.9}, "with boundaries that limit free paths to 1000 nm, at 300 K": {"pure": 230, "with_defects": 45.1}}, "below_which_half_of_the_heat_is_carried_by_relaxation_times_at_300_K": {"frequency_THz": {"pure": 4.9}, "free_path_nm": {"pure": 850}}, "mean_scattering_rates_of_phonons_at_300_K_per_ns": {"2 THz": {"by_the_defects": 18, "by_their_mass_alone": 4.0, "by_their_bonds_alone": 0.82, "in_the_pure_crystal": 2.2}, "3 THz": {"by_the_defects": 200, "by_their_mass_alone": 49, "by_their_bonds_alone": 6.0, "in_the_pure_crystal": 6.0}, "4 THz": {"by_the_defects": 280, "by_their_mass_alone": 610, "by_their_bonds_alone": 120, "in_the_pure_crystal": 5.8}, "6 THz": {"by_the_defects": 130, "by_their_mass_alone": 140, "by_their_bonds_alone": 180, "in_the_pure_crystal": 23}, "8 THz": {"by_the_defects": 240, "by_their_mass_alone": 61, "by_their_bonds_alone": 230, "in_the_pure_crystal": 35}, "12 THz": {"by_the_defects": 240, "by_their_mass_alone": 86, "by_their_bonds_alone": 240, "in_the_pure_crystal": 100}}}, "lowest_resonance": {"frequency_THz": 2.5}, "the_guest's_neighbours": [{"to": "1 Si", "distance_Å": 2.36, "stretching_constant_eV_per_Å2": 14.6}, {"to": "1 Si", "distance_Å": 2.39, "stretching_constant_eV_per_Å2": 16.8}, {"to": "2 C", "distance_Å": 2.41, "stretching_constant_eV_per_Å2": 5.4}, {"to": "2 Si", "distance_Å": 2.73, "stretching_constant_eV_per_Å2": 5.2}], "C's_neighbours_in_the_pure_crystal": [{"to": "4 Si", "distance_Å": 1.89, "stretching_constant_eV_per_Å2": 10.2}], "principal_stiffnesses_against_moving_that_atom_alone_eV_per_Å2": {"Er": [9.3, 15.7, 35.1], "C in the pure crystal": [24.3, 24.3, 24.3]}}}, "agreement": "At 300 K, 1e20 of these defects per cm³ lower the mean conductivity by 79% in r²SCAN, 80% in HSE06 and 81% in PBEsol. So the methods agree closely on the added resistivity, whose largest value is 1.11 times the smallest. Beside that of the C that it replaces, the guest's mean stiffness is 12% lower in r²SCAN, 12% lower in HSE06 and 17% lower in PBEsol. In r²SCAN and PBEsol the changes of mass and of the bonds scatter about equally; in HSE06 the change of mass alone scatters more than that of the bonds. The lowest resonance is at 2.8 THz in r²SCAN, 2.9 THz in HSE06 and 2.5 THz in PBEsol.", "structure": {"host": {"cell_in_Å": {"r²SCAN": {"a": 3.076, "c": 10.071}, "HSE06": {"a": 3.069, "c": 10.048}, "PBEsol": {"a": 3.079, "c": 10.08}}, "sites_in_r²SCAN": [["Si", "2a", 0.0, 0.0, 0.0], ["Si", "2b", 0.3333, 0.6667, 0.25], ["C", "2a", 0.0, 0.0, 0.1874], ["C", "2b", 0.3333, 0.6667, 0.4381]], "starting_structure": "a calculated one from the Alexandria database"}, "the_guest's_place_in_r²SCAN_as_fractions_of_the_cell": [0.777, 0.888, 0.104], "nearby_atoms_in_r²SCAN_in_Å_from_the_guest_with_x_along_a_and_y_in_the_plane_of_a_and_b": [["Er", 0.0, 0.0, 0.0], ["Si", 0.55, 0.32, -2.26], ["Si", -1.3, -0.75, 1.83], ["C", -1.07, 1.19, -1.81], ["C", 0.5, -1.52, -1.81], ["C", -2.56, 0.28, 0.83], ["C", -1.05, -2.35, 0.83], ["Si", 0.65, 2.13, 1.6], ["Si", 2.17, -0.5, 1.61], ["Si", -2.62, 0.27, -1.1], ["Si", -1.08, -2.4, -1.1], ["C", 2.07, 1.2, -1.74], ["C", 1.99, -2.26, 0.82], ["C", -0.97, 2.86, 0.82], ["Si", -1.01, 2.97, -1.08], ["Si", 2.06, -2.35, -1.08]]}, "notes": {"on all the methods": ["These values are for this defect alone, spread at random, with no clusters or precipitates. The higher concentrations may be far more than the crystal can dissolve.", "A charged defect comes with free carriers or with other defects that balance its charge, and their own scattering is left out, as is any heat that carriers conduct. For a shallow dopant, the free carriers can scatter more than the dopant does.", "The charge's pull on the ions is included only within the supercell. In 16 tests in r²SCAN, carrying it on to 11 Å by Coulomb's law typically raised the added resistivity by about 10% (from −4 to +21%), so it's probably a little low here, unless other charges screen that pull. The rates at the lowest frequencies typically rose by half, and at most nearly threefold, while some others fell. In 56 more tests it moved the lowest resonance by over 10% in about a tenth, and at most by a factor of two.", "The 4f electrons of Er are held in the core, as many as Er³⁺ has.", "In r²SCAN the guest has moved 1.0 Å off the site of the C that it replaces, so it isn't a plain substitution, and is more like an interstitial beside a vacancy.", "Spin–orbit coupling is left out.", "In r²SCAN, the added resistivity at 1e20 per cm³ changes by 5.6% without the finest mesh of wavevectors, by relaxation times, and by 0.62% if the second neighbours' own force constants come from the strain alone.", "In the small supercell, one k-point leaves a force of up to 0.20 eV/Å in r²SCAN on the structure that was relaxed with several. So the defect feels its periodic images strongly there, and the other methods' differences from r²SCAN are less sure.", "The pure crystal's own force constants and scattering rates were calculated once beforehand, in 392 core-hours, which the runs below leave out.", "VASP prints its BRMIX warning once in a charged cell's first, rough run, since that starts from neutral atoms' density. That one is harmless."], "on PBEsol": ["Its highest filled level lies only 0.21 eV below the lowest empty one of that spin. The force constants are sensitive to that gap, and phonons may also scatter by exciting the electrons, which is left out.", "Left free, it lost some of the symmetry of r²SCAN's structure in the small supercell, but gained under 1 meV by that. The single k-point lacks that symmetry too and is the likely cause, so it was relaxed again with the symmetry held, and that is the structure used."]}, "run_times": ["r²SCAN relaxation in VASP, 3 runs (72 to 256 atoms): 492 to 1,615 s each on 32 vCPUs (AMD EPYC, Intel Xeon).", "r²SCAN relaxation in VASP (72 atoms): 52 s on 16 vCPUs (AMD EPYC).", "r²SCAN force constants in VASP, 2 runs (72 atoms): 387 to 1,891 s each on 16 vCPUs (AMD EPYC, Intel Xeon).", "the change in the force constants, and the supercell's stability, 8 runs: 1 to 3 s each on 4 vCPUs (AMD EPYC, Intel Xeon).", "r²SCAN force constants in VASP, 9 runs (256 atoms): 1,441 to 2,914 s each on 32 vCPUs (AMD EPYC, Intel Xeon).", "the change in the force constants, matched between the supercells, 3 runs: 1 to 2 s each on 4 vCPUs (Intel Xeon).", "the T-matrix, and the Boltzmann equation in phono3py, 3 runs: 228 to 346 s each on 16 vCPUs (AMD EPYC, Intel Xeon).", "the scattering's phase shifts, for any resonances, 3 runs: 64 to 71 s each on 16 vCPUs (AMD EPYC, Intel Xeon).", "HSE06 relaxation in VASP (72 atoms): 1,566 s on 16 vCPUs (Intel Xeon).", "HSE06 force constants in VASP, 2 runs (72 atoms): 8,093 to 10,256 s each on 16 vCPUs (Intel Xeon).", "PBEsol relaxation in VASP, 2 runs (72 atoms): 126 to 140 s each on 16 vCPUs (AMD EPYC).", "PBEsol force constants in VASP (72 atoms): 1,769 s on 16 vCPUs (AMD EPYC)."]}